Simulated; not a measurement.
{"formula": "Ce2AsTe3", "space_group": "P-4m2", "property": "Bader charges", "method": {"name": "r²SCAN+rVV10, with Bader's analysis of the density", "program": "our DFT code", "known_error": "In our tests on over 100 crystals, our DFT code's and VASP's mean charges of an element differed by 0.01 e in the median, and by about 0.3 e at most, in perchlorates, where our DFT code's match a calculation with all the electrons."}, "notes": ["Sites are numbered by element in the order of the structure's list, and are given only where an element's atoms differ by 0.05 e or more.", "A Bader charge is not an oxidation state: in a salt it's usually smaller, and in an alloy it also counts how the atoms share the space.", "Our own script averages the atoms' charges, and gives any maximum of the density on a bond between two like atoms of a non-metal or metalloid to those atoms.", "Electrons between the atoms, as in an electride, count as an atom's unless the density has a maximum there.", "The values leave out spin–orbit coupling.", "The remaining notes are on the crystal's structure and ground state.", "r²SCAN leaves the 4f electron of trivalent Ce at the Fermi level, which can make an insulator a metal. A partly filled 4f shell has several states in r²SCAN, and a calculation can end in one that is up to 0.1 eV per atom above the lowest.", "r²SCAN+rVV10 can give a metal moments that are too large, or that the real one lacks, and can choose the wrong order."], "caution": "The crystal's structure or ground state is in some doubt; see the notes after the results.", "values": {"mean_charges_e": {"Ce": 1.64, "As": -0.65, "Te": -0.87}, "charges_of_unlike_sites_e": {"Te1": -0.5, "Te2": -1.06}, "mean_basin_volumes_Å3": {"Ce": 21.0, "As": 26.2, "Te": 34.9}}, "structure": {"cell": {"a": 4.336, "c": 9.194}, "sites": [["Ce", "2g", 0, 0.5, 0.2658], ["As", "1a", 0, 0, 0], ["Te", "1b", 0.5, 0.5, 0], ["Te", "2g", 0, 0.5, 0.6297]], "relaxed_in": "r²SCAN+rVV10", "starting_structure": "a calculated one from the Alexandria database"}, "ground_state": {"method": "r²SCAN+rVV10", "program": "our DFT code", "energy_above_hull_meV_per_atom": 2, "magnetic_order": "antiferromagnetic", "kind_of_order_is_decided_in_this_method": false}, "notes_on_the_results": {"notes": ["The remaining notes are on the crystal's structure and ground state.", "The magnetic order is undecided, since the states that were compared may fill their orbitals differently.", "In its magnetic order, a distortion strains the crystal by up to 0.3%, which is averaged out in the structure that is given."]}, "run_times": {"this_property": ["Our DFT code, r²SCAN+rVV10 single point with Bader charges (12 atoms, 280 k-points, spin-polarised): 2.4 min on 16 vCPUs (Intel Xeon)."]}}